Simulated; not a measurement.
{"formula": "C16H12Cl2O3", "space_group": "Cc", "property": "orbital make-up of the electronic states", "method": {"name": "r²SCAN+rVV10, with Löwdin's projections of the states", "program": "our DFT code", "known_error": "In our tests on 61 crystals, our DFT code and VASP agreed within 0.05 eV on a centre and 1 point on a share nine times in ten, but another choice of orbitals often changes a share by 10 to 60% of itself, and typically moves a centre by 0.1 eV, or by 0.3 for an early metal's d and 0.7 for a metal's p."}, "notes": ["Our DFT code projects the states on free atoms' orbitals, made orthogonal by Löwdin's method, and our own script averages over energy, so counts and shares are approximate.", "A shell's centre is the mean energy of the middle 80% of its filled states, over all its element's atoms, and its marks are the means around their 10% and 90% points. Its count includes its share of the bonds, so a formally empty shell has one too.", "What a shell has below the lowest energy that is counted, as in the 2s bands of N, O and F, is left out, so its count can be short.", "Energies are from the valence-band top, and states are counted down to −12 eV. A shell may have gaps between its marks, so its centre is a mean and needn't be a level. Weight in a distant band can pull a mark far out, and the centre too.", "The shares of the highest filled and the lowest empty state are means over any states that are degenerate with them. Those within 0.3 eV can differ, since a flatter band nearby can outweigh that state.", "The rest of the states lies in shells that aren't named, such as most elements' outer s, or in no orbital, as between the atoms.", "The remaining notes are on the crystal's structure and ground state.", "In a crystal of molecules, the gap in r²SCAN+rVV10 was typically 35 to 45% narrower than by G₀W₀ in our tests."], "values": {"filled_shells": {"C 2p": {"electrons_per_atom": 2.7, "centre_eV": -4.9, "lower_mark_eV": -9.4, "upper_mark_eV": -1.0}, "H 1s": {"electrons_per_atom": 0.7, "centre_eV": -5.66, "lower_mark_eV": -9.7, "upper_mark_eV": -3.0}, "O 2p": {"electrons_per_atom": 4.6, "centre_eV": -3.47, "lower_mark_eV": -7.3, "upper_mark_eV": -0.3}, "Cl 3p": {"electrons_per_atom": 5.1, "centre_eV": -3.11, "lower_mark_eV": -6.5, "upper_mark_eV": -1.3}}, "shares_within_0.3_eV_of_the_valence_band_top_percent": {"O 2p": 67, "C 2p": 26, "H 1s": 2, "Cl 3p": 1, "the rest": 4}, "shares_within_0.3_eV_of_the_conduction_band_bottom_percent": {"C 2p": 73, "O 2p": 18, "Cl 3p": 3, "H 1s": 2, "the rest": 4}, "shares_of_the_highest_filled_state_percent": {"O 2p": 66, "C 2p": 26, "Cl 3p": 2, "H 1s": 2, "the rest": 4}, "shares_of_the_lowest_empty_state_percent": {"C 2p": 73, "O 2p": 17, "H 1s": 3, "Cl 3p": 3, "the rest": 4}}, "structure": {"cell": {"a": 34.512, "b": 7.086, "c": 5.54, "beta": 97.21}, "sites": [["C", "4a", 0, 0.1685, 0], ["C", "4a", 0.0165, 0.3298, 0.5674], ["C", "4a", 0.0386, 0.1854, 0.9575], ["C", "4a", 0.0463, 0.2661, 0.7397], ["C", "4a", 0.2058, 0.2616, 0.2145], ["C", "4a", 0.214, 0.1808, -0.0028], ["C", "4a", 0.2354, 0.3308, 0.3848], ["C", "4a", 0.2525, 0.1712, 0.952], ["C", "4a", 0.2739, 0.3179, 0.3382], ["C", "4a", 0.2828, 0.24, 0.1203], ["C", "4a", 0.3235, 0.2334, 0.0589], ["C", "4a", 0.356, 0.2933, 0.2519], ["C", "4a", 0.3957, 0.2358, 0.1885], ["C", "4a", 0.4287, 0.3007, 0.3816], ["C", "4a", 0.4693, 0.27, 0.329], ["C", "4a", 0.478, 0.1894, 0.1115], ["H", "4a", 0.0233, 0.3928, 0.4002], ["H", "4a", 0.0623, 0.137, 0.0897], ["H", "4a", 0.1904, 0.1277, 0.8673], ["H", "4a", 0.2283, 0.393, 0.5519], ["H", "4a", 0.2598, 0.1096, 0.7846], ["H", "4a", 0.2967, 0.3681, 0.4748], ["H", "4a", 0.3515, 0.235, 0.4291], ["H", "4a", 0.3549, 0.4476, 0.2709], ["H", "4a", 0.3891, 0.0198, 0.8045], ["H", "4a", 0.4005, 0.297, 0.0135], ["H", "4a", 0.4551, 0.141, -0.0259], ["H", "4a", 0.493, 0.3949, 0.6668], ["O", "4a", 0.33, 0.1859, 0.8553], ["O", "4a", 0.3982, 0.036, 0.1611], ["O", "4a", 0.4218, 0.3723, 0.5719], ["Cl", "4a", 0.0941, 0.2875, 0.6781], ["Cl", "4a", 0.1582, 0.2756, 0.2776]], "relaxed_in": "r²SCAN+rVV10", "starting_structure": "a measured one from the Crystallography Open Database"}, "ground_state": {"method": "r²SCAN+rVV10", "program": "our DFT code", "energy_above_hull_meV_per_atom": 236, "magnetic_order": "none"}, "notes_on_the_results": {"notes": ["The remaining notes are on the crystal's structure and ground state.", "Its volume ends 7% smaller than in the measured structure from which it began. The calculation leaves out thermal and zero-point expansion."]}, "run_times": {"this_property": ["Our DFT code, r²SCAN+rVV10 single point with density of states (66 atoms, 80 k-points, 640-point k-mesh for the density of states): 14 min on 16 vCPUs (Intel Xeon)."]}}